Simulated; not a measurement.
{"formula": "Ag2HgGeTe3S", "space_group": "Cm", "property": "band gap", "method": {"name": "HSE06, without phonons or spin–orbit coupling, but for the values that name the coupling", "program": "dft", "known_error": "In our tests on 80 compounds of Cu or Ag, HSE06 missed the measured gap by 0.35 eV on average, and was usually too narrow."}, "notes": ["The change that spin–orbit coupling makes to the gap is from HSE06 made self-consistent with it.", "The remaining notes are on the crystal's structure and ground state.", "The ground state's two gaps alone don't show whether spin–orbit coupling has inverted the bands."], "structure": {"cell": {"a": 8.753, "b": 8.765, "c": 7.413, "beta": 125.43}, "sites": [["Ag", "4b", 0, 0.217, 0], ["Hg", "2a", 0.4256, 0, 0.5103], ["Ge", "2a", 0.9636, 0, 0.5453], ["Te", "2a", 0.3332, 0, 0.8138], ["Te", "4b", 0.3771, 0.2689, 0.2792], ["S", "2a", 0.8436, 0, 0.7389]], "relaxed_in": "r²SCAN+rVV10", "starting_structure": "a calculated one from the Open Quantum Materials Database"}, "values": {"band_gap_eV": 0.75, "gap_type": "direct", "valence_top_at": "Γ", "conduction_bottom_at": "Γ", "least_direct_gap_eV": 0.75, "band_gap_with_spin_orbit_eV": 0.6, "least_direct_gap_with_spin_orbit_eV": 0.6}, "ground_state": {"method": "r²SCAN+rVV10", "program": "dft", "energy_above_hull_meV_per_atom": 37, "band_gap_eV": 0.35, "band_gap_with_spin_orbit_eV": 0.25, "magnetic_order": "none"}, "run_times": {"this_property": ["HSE06 single point with band energies, 3 runs (8 atoms): from 20 s (32 k-points, bands at 1 k-point) to 40 s (75 k-points, bands at 3 k-points) on 16 vCPUs (AMD EPYC), summing to 91 s.", "HSE06 single point, 3 runs (8 atoms): from 39 s (32 k-points) to 1.7 min (75 k-points) on 16 vCPUs (AMD EPYC), summing to 3.0 min.", "HSE06+SOC single point with band energies, 5 runs (8 atoms, 45 k-points): from 2.4 min (bands at 1 k-point) to 6.3 min (bands at 17 k-points) on 32 vCPUs (AMD EPYC), summing to 20 min.", "Together these used 12 vCPU-hours."]}}